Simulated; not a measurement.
{"formula": "CH5N5O6PbS", "space_group": "P-1", "property": "electric field gradients and quadrupole couplings", "method": {"name": "r²SCAN+rVV10", "program": "dft", "known_error": "In our tests on 74 crystals, 83 quadrupole couplings of various elements lay typically 10% from the measured ones, and within 25% four times in five, though small ones can be far off."}, "notes": ["The gradients are for atoms at rest. Vzz is the tensor's principal value of largest size. A coupling is the size of eQVzz/h, for the isotope's tabulated quadrupole moment Q (Stone, IAEA, INDC(NDS)-0833, 2021). A site's number counts its element's sites in the structure's order.", "Spin–orbit coupling is left out, which can move the gradients at and beside Pb. In our tests it moved some heavy elements' by next to nothing, and Bi's in Bi₂Se₃ by over half.", "We haven't compared a gradient at Pb with measurement, so the known error doesn't cover it.", "Our tests had no ²H, and no ¹⁴N in a molecule. Where water or a CH₃, NH₃ or NH₄ group turns, a measured coupling is an average, and can be far smaller.", "The remaining notes are on the crystal's structure and ground state.", "The gap in r²SCAN+rVV10 is typically 20 to 30% too narrow, by our tests."], "caution": "Some of these results are doubtful; see the notes after them.", "values": {"sites": {"Pb": {"Vzz_1e21_V_per_m2": -40.7, "asymmetry": 0.36}, "C": {"Vzz_1e21_V_per_m2": 2.7, "asymmetry": 0.4}, "N1": {"Vzz_1e21_V_per_m2": 9.88, "asymmetry": 0.99, "isotope": "14N", "quadrupole_coupling_size_MHz": 4.88, "highest_NQR_line_MHz": 4.87}, "N2": {"Vzz_1e21_V_per_m2": -11.4, "asymmetry": 0.51, "Vzz_axis": "at 89° to the line to its nearest atom, an H", "isotope": "14N", "quadrupole_coupling_size_MHz": 5.65, "highest_NQR_line_MHz": 4.95}, "N3": {"Vzz_1e21_V_per_m2": -7.5, "asymmetry": 0.35, "Vzz_axis": "at 89° to the line to its nearest atom, an H", "isotope": "14N", "quadrupole_coupling_size_MHz": 3.71, "highest_NQR_line_MHz": 3.1}, "N4": {"Vzz_1e21_V_per_m2": 0.4, "asymmetry": 0.67, "Vzz_axis": "towards a neighbouring O", "isotope": "14N", "quadrupole_coupling_size_MHz": 0.197, "highest_NQR_line_MHz": 0.181}, "N5": {"Vzz_1e21_V_per_m2": 0.55, "asymmetry": 0.67, "Vzz_axis": "at 72° to its shortest bond (to O)", "isotope": "14N", "quadrupole_coupling_size_MHz": 0.271, "highest_NQR_line_MHz": 0.249}, "H1": {"Vzz_1e21_V_per_m2": 3.59, "asymmetry": 0.17, "isotope": "2H", "quadrupole_coupling_size_MHz": 0.248, "highest_NQR_line_MHz": 0.197}, "H2": {"Vzz_1e21_V_per_m2": 3.2, "asymmetry": 0.16, "isotope": "2H", "quadrupole_coupling_size_MHz": 0.221, "highest_NQR_line_MHz": 0.175}, "H3": {"Vzz_1e21_V_per_m2": 3.15, "asymmetry": 0.16, "isotope": "2H", "quadrupole_coupling_size_MHz": 0.218, "highest_NQR_line_MHz": 0.172}, "H4": {"Vzz_1e21_V_per_m2": 3.49, "asymmetry": 0.18, "isotope": "2H", "quadrupole_coupling_size_MHz": 0.241, "highest_NQR_line_MHz": 0.192}, "H5": {"Vzz_1e21_V_per_m2": 3.25, "asymmetry": 0.24, "isotope": "2H", "quadrupole_coupling_size_MHz": 0.225, "highest_NQR_line_MHz": 0.182}, "S": {"Vzz_1e21_V_per_m2": 20.7, "asymmetry": 0.43, "isotope": "33S", "quadrupole_coupling_size_MHz": 34.7, "highest_NQR_line_MHz": 17.9}, "O1": {"Vzz_1e21_V_per_m2": 21.3, "asymmetry": 0.84, "isotope": "17O", "quadrupole_coupling_size_MHz": 13.2, "highest_NQR_line_MHz": 3.58}, "O2": {"Vzz_1e21_V_per_m2": 21.2, "asymmetry": 0.76, "isotope": "17O", "quadrupole_coupling_size_MHz": 13.1, "highest_NQR_line_MHz": 3.62}, "O3": {"Vzz_1e21_V_per_m2": 21.4, "asymmetry": 0.53, "isotope": "17O", "quadrupole_coupling_size_MHz": 13.3, "highest_NQR_line_MHz": 3.79}, "O4": {"Vzz_1e21_V_per_m2": 20.5, "asymmetry": 0.93, "isotope": "17O", "quadrupole_coupling_size_MHz": 12.7, "highest_NQR_line_MHz": 3.39}, "O5": {"Vzz_1e21_V_per_m2": 21.6, "asymmetry": 0.67, "isotope": "17O", "quadrupole_coupling_size_MHz": 13.4, "highest_NQR_line_MHz": 3.74}, "O6": {"Vzz_1e21_V_per_m2": 21.0, "asymmetry": 0.87, "isotope": "17O", "quadrupole_coupling_size_MHz": 13.0, "highest_NQR_line_MHz": 3.51}}}, "structure": {"cell": {"a": 5.226, "b": 7.063, "c": 12.339, "alpha": 75.2, "beta": 89.13, "gamma": 79.36}, "sites": [["Pb", "2i", 0.1538, 0.5018, 0.3141], ["C", "2i", -0.0023, 0.7892, 0.8519], ["N", "2i", 0.0047, 0.1658, 0.3464], ["N", "2i", 0.086, 0.8691, 0.7515], ["N", "2i", 0.0968, 0.8256, 0.9408], ["N", "2i", 0.3868, 0.2018, 0.551], ["N", "2i", 0.3925, 0.2952, 0.8106], ["H", "2i", 0.043, 0.7584, 0.0177], ["H", "2i", 0.1465, 0.8258, 0.6008], ["H", "2i", 0.1513, 0.05, 0.3824], ["H", "2i", 0.2254, 0.9187, 0.9336], ["H", "2i", 0.225, 0.9552, 0.7436], ["S", "2i", 0.2411, 0.3524, 0.1302], ["O", "2i", 0.1437, 0.2541, 0.546], ["O", "2i", 0.2023, 0.2128, 0.8422], ["O", "2i", 0.3511, 0.4601, 0.7353], ["O", "2i", 0.3844, 0.779, 0.1512], ["O", "2i", 0.4865, 0.7491, 0.5368], ["O", "2i", 0.5029, 0.1032, 0.6406]], "relaxed_in": "r²SCAN+rVV10", "starting_structure": "a calculated one from the Materials Cloud three-dimensional crystals database, as copied in the data set Massive Atomic Diversity"}, "ground_state": {"method": "r²SCAN+rVV10", "program": "dft", "energy_above_hull_meV_per_atom": 519, "magnetic_order": "none"}, "notes_on_the_results": {"notes": ["By Löwdin's projections, N1's p orbital along the axis of Vzz holds 1.04 electrons, and the two across it 1.51 each on average; N2's p orbital along the axis of Vzz holds 1.65 electrons, and the two across it 1.16 each on average; N3's p orbital along the axis of Vzz holds 1.62 electrons, and the two across it 1.28 each on average. These counts move charge from anions to cations, so they compare only between sites with like neighbours, and to about 0.03 electron. In our tests such counts followed large changes of a gradient, but not always those of about 10%.", "Where the asymmetry is near 1, Vzz's sign and axis say little."]}, "run_times": {"this_property": ["r²SCAN+rVV10 single point with electric field gradients (38 atoms, 105 k-points): 22 s on 16 vCPUs (AMD EPYC).", "r²SCAN+rVV10 single point (38 atoms, 105 k-points): 40 s on 16 vCPUs (Intel Xeon).", "Together these used 17 vCPU-minutes."]}}